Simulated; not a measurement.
{"formula": "AuSn5Te4", "space_group": "I4/mmm", "property": "electric field gradients and quadrupole couplings", "method": {"name": "r²SCAN+rVV10", "program": "dft", "known_error": "These runs use's own PAW data, which differ from the ground state's."}, "notes": ["The gradients are for atoms at rest. Vzz is the tensor's principal value of largest size. A coupling is the size of eQVzz/h, for the isotope's tabulated quadrupole moment Q (Stone, IAEA, INDC(NDS)-0833, 2021). A site's number counts its element's sites in the structure's order.", "Spin–orbit coupling is left out, which can move the gradients at and beside Au, Sn and Te. In our tests it moved some heavy elements' by next to nothing, and Bi's in Bi₂Se₃ by over half."], "caution": "Some of these results are doubtful; see the notes after them.", "values": {"sites": {"Au": {"Vzz_1e21_V_per_m2": -10.2, "asymmetry": 0.0, "Vzz_axis": "along c (towards a neighbouring Sn)", "isotope": "197Au", "quadrupole_coupling_size_MHz": 135, "highest_NQR_line_MHz": 67.4}, "Sn1": {"Vzz_1e21_V_per_m2": 8.74, "asymmetry": 0.0}, "Sn2": {"Vzz_1e21_V_per_m2": -12.7, "asymmetry": 0.0}, "Sn3": {"Vzz_1e21_V_per_m2": null}, "Te1": {"Vzz_1e21_V_per_m2": 1.52, "asymmetry": 0.0}, "Te2": {"Vzz_1e21_V_per_m2": -1.26, "asymmetry": 0.0}}}, "structure": {"cell": {"a": 4.362, "c": 30.919}, "sites": [["Au", "2a", 0, 0, 0], ["Sn", "2b", 0, 0, 0.5], ["Sn", "4e", 0, 0, 0.0892], ["Sn", "4e", 0, 0, 0.2981], ["Te", "4e", 0, 0, 0.1975], ["Te", "4e", 0, 0, 0.3984]], "relaxed_in": "r²SCAN+rVV10", "starting_structure": "a calculated one from the Alexandria database"}, "ground_state": {"method": "r²SCAN+rVV10", "program": "dft", "energy_above_hull_meV_per_atom": 63, "magnetic_order": "none"}, "notes_on_the_results": {"notes": ["In 10²¹ V/m², Vzz comes out as −0.44 (asymmetry 0.00) at Sn3. That isn't given as a value, since it changes much with the k-points.", "At Au, a coarser mesh of k-points changes the gradient by 18%.", "By Löwdin's projections in the DFT code, Au's d orbitals hold 9.66 electrons, and dxy + dx²−y² − (dxz + dyz)/2 − dz² is +0.05, with z along the axis of Vzz. These counts move charge from anions to cations, so they compare only between sites with like neighbours, and to about 0.03 electron. A positive imbalance makes Vzz more positive, but uneven p orbitals, which aren't counted, often outweigh it.", "The gradient at Au is less sure than the known error says. Those of linear gold(I) were 11 to 38% too small, and those of square-planar gold(III) up to 1.9 mm/s off, most of all where the measured one is near zero.", "At Sn1, Sn2, Te1 and Te2, a coarser mesh of k-points may change the gradient by up to a quarter, or by 0.04 × 10²¹ V/m² where it is small."]}, "run_times": {"this_property": ["r²SCAN+rVV10 single point with electric field gradients (10 atoms, 1,600 k-points): 1.7 min on 4 vCPUs (Intel Xeon).", "r²SCAN+rVV10 single point with electric field gradients on a coarser k-mesh as a check (10 atoms, 675 k-points): 88 s on 4 vCPUs (Intel Xeon).", "r²SCAN+rVV10 single point (10 atoms, 288 k-points): 35 s on 4 vCPUs (AMD EPYC).", "Together these used 15 vCPU-minutes."]}}